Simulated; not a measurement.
{"material": "amorphous Mg₅₀Al₄₀Si₁₀ oxide", "nominal_atomic_percent": {"Al": 17.39, "Mg": 21.74, "O": 56.52, "Si": 4.35}, "how_its_cells_were_made": "The learned potential PET-MAD-S 1.6 cooled 6 melts of about 100 atoms (starting temperature 2800 to 3500 K) at 63 to 78 K/ps, with its pressure corrected to DFT's, to 45% of their starting temperature, and then to 300 K in a few ps. VASP, in r²SCAN+rVV10 without spin, then relaxed each glass's atoms and volume at 0 K. Springs kept the hot anions from pairing. So fast a quench leaves more disorder than a real glass has, and the composition may really crystallise or unmix.", "cell": "Number 2 of 6. One cell's values scatter about the glass's.", "atoms_in_the_cell": {"Al": 16, "Mg": 21, "O": 55, "Si": 5}, "structure": {"method": "A learned potential's quench, last relaxed in r²SCAN+rVV10 by our DFT code.", "cubic_cell_side_angstrom": 10.296, "positions_angstrom": {"Al": [[2.93, 9.24, 7.35], [9.91, 7.7, 1.91], [10.08, 4.5, 4.85], [1.38, 6.12, 7.33], [4.88, 9.24, 9.82], [6.02, 4.03, 8.78], [9.69, 2.59, 9.02], [7.64, 2.33, 1.06], [0.02, 8.82, 8.07], [8.46, 7.06, 4.41], [3.65, 2.25, 2.01], [6.01, 5.46, 6.05], [9.65, 0.0, 0.37], [5.93, 6.99, 3.32], [1.57, 0.06, 2.41], [6.18, 1.47, 3.29]], "Mg": [[8.53, 9.74, 3.32], [7.56, 4.32, 3.57], [2.64, 7.29, 2.31], [4.09, 6.38, 7.94], [7.77, 8.07, 0.16], [7.31, 2.68, 6.05], [6.55, 10.17, 5.69], [2.27, 0.84, 9.66], [2.05, 1.32, 4.92], [2.12, 3.91, 9.92], [2.4, 8.22, 10.05], [3.26, 6.54, 4.98], [7.54, 0.35, 8.52], [5.07, 1.81, 10.11], [0.9, 9.04, 4.77], [1.7, 3.29, 7.09], [9.22, 6.06, 9.19], [3.85, 9.51, 3.97], [9.43, 2.15, 3.51], [4.35, 3.56, 4.72], [9.63, 4.75, 1.21]], "O": [[6.71, 3.02, 10.01], [9.14, 9.47, 9.19], [4.0, 8.31, 8.52], [5.83, 6.96, 6.92], [6.72, 4.28, 7.16], [2.68, 9.82, 5.66], [9.5, 4.22, 9.54], [6.08, 0.19, 9.71], [2.05, 5.87, 3.57], [3.56, 6.71, 0.67], [2.13, 8.92, 3.22], [5.38, 1.98, 1.82], [5.86, 5.93, 1.89], [0.58, 1.86, 6.05], [4.35, 7.56, 3.72], [7.76, 1.16, 2.53], [10.11, 9.66, 6.51], [5.83, 7.93, 0.3], [0.28, 0.5, 3.6], [9.24, 5.61, 3.77], [5.9, 1.41, 6.74], [1.31, 4.47, 1.37], [5.53, 0.13, 4.13], [0.74, 4.89, 6.26], [7.25, 8.13, 3.6], [6.16, 2.94, 4.3], [8.91, 9.17, 1.46], [0.85, 3.51, 3.78], [1.59, 9.4, 8.56], [8.88, 1.56, 10.28], [0.22, 7.08, 8.18], [4.31, 5.14, 5.81], [3.63, 0.6, 7.98], [0.94, 0.45, 0.84], [3.2, 2.41, 0.35], [2.89, 1.1, 3.08], [1.12, 7.75, 1.11], [8.83, 1.67, 7.61], [8.36, 7.15, 6.16], [1.13, 2.43, 8.82], [6.67, 5.81, 4.47], [8.74, 3.39, 4.97], [7.72, 7.12, 8.73], [4.63, 2.95, 8.39], [3.48, 9.8, 0.4], [8.98, 6.57, 0.89], [5.31, 5.5, 9.47], [3.37, 3.71, 2.99], [9.79, 8.1, 3.71], [2.42, 5.1, 8.33], [8.48, 3.49, 2.07], [7.09, 9.22, 7.24], [2.47, 7.33, 6.6], [8.34, 0.75, 5.24], [3.39, 2.43, 6.07]], "Si": [[4.41, 1.81, 7.24], [9.6, 0.92, 6.31], [1.88, 4.43, 2.88], [7.28, 7.63, 7.28], [5.14, 6.44, 0.53]]}}, "density": {"method": "The volume that VASP's r²SCAN+rVV10 gave after the learned potential's quench.", "known_error": "It was 4% from the measured density (root mean square) in 45 oxide glasses and dense films.", "g_per_cm3": 2.99}, "thermal_conductivity": {"method": "Calculated by the harmonic theory of Allen and Feldman, in r²SCAN+rVV10 without spin, by our plane-wave PAW DFT code. That relaxed the cell's atoms again at its volume, to 0.003 eV/Å, and found its force constants by perturbation theory, at 500 eV and Γ. They were interpolated to 4×4×4 wavevectors, with the long-ranged forces of the Born charges. A mode's diffusivity sums its couplings to the others by the heat flux, and we gave that sum's delta function a Gaussian's standard deviation of 1.4 meV, which is four spacings of the lower half of the modes. The modes have Bose–Einstein statistics, and the structure is frozen at every temperature. Anharmonicity, the long free paths of sound waves, any electrons' heat and a film's interfaces are left out.", "known_error": "It usually reads low, and it failed its check on films. For about 55 bulk oxide glasses at room temperature, it gave a median 0.8 of the measured value, and 0.65 to 1.1 for eight in ten. About a quarter of those were measured as diffusivities, which we multiplied by our own heat capacities. For 19 oxide and nitride films the median was 0.8 too, but that range was 0.5 to 1.6, and it predicted the changes between one laboratory's films no better than assuming none. In–Zn and In–Ga–Zn oxides read 0.45 to 0.75, and no oxide of Hf or Zr could be checked. Other temperatures are nearly unchecked, and the cold values can be much lower still, as Si₃N₄'s was at 100 K.", "at_300_k_w_per_m_k": 1.4, "along_x_y_and_z_at_300_k_w_per_m_k": [1.37, 1.39, 1.46], "by_temperature_w_per_m_k": {"100 K": 0.588, "150 K": 0.908, "200 K": 1.13, "250 K": 1.29, "300 K": 1.4, "400 K": 1.54, "500 K": 1.62, "600 K": 1.67}}, "dielectric_response": {"method": "Perturbation theory in r²SCAN+rVV10 by our DFT code, on a shifted 2×2×2 mesh, with the ions' part from the harmonic modes at Γ. One soft mode can dominate that part in a cell.", "known_error": "These weren't themselves checked against measurements. In 356 oxide cells both constants were a median 2% above those of a method in VASP, whose static constant erred by about 25% against measured oxides. That one was 1.6 to 1.8 times too high for five of nine films with much La or Zr, and only 0.4 to 0.6 of the four highest measured constants, those of Nb₂O₅, SrTa₂O₆, LaLuO₃ and a bismuth borate.", "electronic_dielectric_constant": 2.75, "static_dielectric_constant": 8.61, "mean_born_charges_e": {"Al": 2.6, "Mg": 2.0, "O": -1.8, "Si": 3.04}}, "run_times": ["r²SCAN+rVV10 relaxation, perturbation theory with a field and Allen–Feldman sums in our DFT code (97 atoms): 344 s on 16 vCPUs (AMD EPYC)."]}